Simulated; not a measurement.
{"material": "HfO2 with Gd on 6.25% of the cation sites and compensating vacancies on 1.56% of the O sites, as a (111) film at 0% biaxial strain", "series": ["Fluorite oxides with 2 Gd on cation sites and 1 anion vacancy, in a cell of 32 formula units, as a (111) film at 0% strain: the host changes", "HfO2 with 2 X on cation sites and 1 anion vacancy, in a cell of 32 formula units, as a (111) film at 0% strain: the element X changes", "HfO2 with 2n Gd on cation sites and n anion vacancies, in a cell of 32 formula units, as a (111) film at 0% strain: the number n changes", "HfO2 with 2 Gd on cation sites and 1 anion vacancy, in a cell of 32 formula units, as a (111) film: the strain changes"], "method": "Plane-wave PAW DFT in our DFT code, with static nuclei, in a neutral periodic cell of 32 formula units, Hf30Gd2O63. Structures were searched with the learned potential PET-MAD, which also proposed the steps, and relaxed on r²SCAN+rVV10's forces at the k-point (¼, ¼, ¼). Values in r²SCAN, PBEsol and LDA are each relaxed again in that functional, on its own lattice, and HSE06's are single points on the r²SCAN+rVV10 structures. Energies, gaps and charges are taken on four k-points that include Γ, after a search for lower electronic states, which also tries spin in the main method, and in the others if the gap is narrow. A gap is between the last filled and the first empty level there, a defect's included. The smooth cutoff is centred at 570 eV, or 510 eV in HSE06. The film is a bulk cell with no surfaces, whose plane is held at this strain from the same composition's stress-free polar phase (positive is tensile). It can stretch and shear out of that plane. The polar phase's long axis is a, its polar and spacer layers alternate along b, and its polar axis is c. Space groups are those of the pure oxides. The starting state was tested for a plateau by relaxing its atoms further, towards 0.001 eV/Å, and then its cell if they moved, and any fall of over 0.5 meV per formula unit was kept. The reversed states and any minimum on a route weren't tested so. The cations are in one fixed quasi-random arrangement. The 4f shell of Gd is held in the core. Coordinations are Hoppe's effective ones, with their weighted bond lengths. The dopants' and vacancies' sites aren't searched again in the reversed state, so it can differ in energy. Uniform reversal is a climbing elastic band on which the rows of anions along c are held in step, as is the ions' net shift along a and b. The atoms are otherwise free. A barrier is its top over the starting state. That top wasn't tested for a second unstable direction, so a lower way may lie beside it. The polarisation is half the charge that a reversal moves along c, by Berry phases. Those phases, and the images' and the reversed state's energies, are at (¼, ¼, ¼). The steepest slope is the field along c at which the band's own path would run downhill throughout. Nothing is relaxed in a field, so it only estimates the intrinsic coercive field. Real films switch by nuclei and moving walls, at lower fields. The free path holds no atoms, and its barrier depends on the cell's size. It was searched with PET-MAD, on which its way between the saddles rests. The other methods have only the saddle that is highest in the main one.", "known_errors": ["The checks against measurements give mean differences, for r²SCAN+rVV10 unless another method is named. Our marks were set beforehand. A value's is in brackets, and changes between compositions or stresses have to be within 50% of their size, with 80% going the right way.", "The polarisation by the tetragonal route, against spontaneous ones inferred from Y-doped HfO2 films: 12% off on 3 values (mark 20%). This met our marks.", "That polarisation, against √3 times the remanent one of (111) HfO2 films with Ce, Y or Zr: 2.1 times as large on 5 values (mark 20%); the changes are 46% off; 2 of 2 go the right way. This missed our marks. A remanent value counts only the part of a film that is polar and switches.", "The steepest slope of a uniform reversal's energy against its polarisation, on the route where it's least, against the coercive fields along c of (111) HfO2 films with Ce, Y or Zr: 7.7 times as large on 5 values (mark 50%). This missed our marks. Films switch by nuclei and moving walls.", "Barriers have no measured values. Other dopants weren't checked, nor the effects of vacancies or strain.", "VASP's r²SCAN+rVV10 differs by 4% on 22 barriers (of 74 meV per formula unit on average).", "In undoped crystals, on 24 barriers (of 106 meV per formula unit on average), the differences from the RPA are 5% for r²SCAN+rVV10, 7% for r²SCAN, 5% for PBEsol, 9% for LDA and 12% for HSE06.", "The free path is searched twice, the second time harder, and the lower sound one is kept. ", "Our DFT code warns that the Berry phases' mesh is coarse, but 2×2×4 k-points changed 15 polarisations by 0.3% at most.", "Another quasi-random arrangement of the dopants changed 48 uniform barriers by 11% on average, and 37 meV per formula unit at most."], "starting_state": {"r²SCAN+rVV10": {"a_b_c_A": [5.246, 5.038, 5.082], "volume_per_cation_site_A3": 33.58, "by_element": {"Gd": {"coordination": 6.4, "bond_A": 2.291, "bader_charge_e": 2.2}, "Hf": {"coordination": 6.7, "bond_A": 2.129, "bader_charge_e": 2.73}, "O": {"coordination": 3.4, "bond_A": 2.134, "bader_charge_e": -1.37}}, "mean_anion_shifts_from_fluorite_A": {"tetragonal_along_a": 0.344, "polar_along_c": 0.273, "antipolar_along_c": 0.273}, "mean_stress_in_the_plane_GPa": 0.2}, "gap_eV": {"r²SCAN+rVV10": 3.8, "HSE06": 4.91}}, "uniform_reversal": {"by the tetragonal structure": {"motion": "The threefold oxygens go back through their fluorite sites, and the same layers end polar.", "barrier_meV_per_formula_unit": {"r²SCAN+rVV10": 59.3, "r²SCAN": 58.1, "PBEsol": 55.2, "LDA": 54.9, "HSE06": 53.6}, "polarisation_uC_per_cm2": {"r²SCAN+rVV10": 49.1, "r²SCAN": 47.3, "PBEsol": 49.4, "LDA": 51.6}, "reversed_state's_energy_meV_per_formula_unit": {"r²SCAN+rVV10": 24.0, "r²SCAN": 23.3, "PBEsol": 20.9, "LDA": 21.5}, "no_field": "In r²SCAN+rVV10, r²SCAN, PBEsol and LDA the band takes another way, or is too irregular for one.", "r²SCAN+rVV10": {"tetragonal_minimum": "a distorted one, in which only 50% of the Hf and Zr that could have eight bonds keep them", "polarisation_normal_to_the_film_uC_per_cm2": 28.6, "anions'_mean_travel_against_the_cations_A": 0.538, "effective_charge_of_an_anion_over_that_travel_e": -1.94, "images": {"charge_switched_uC_per_cm2": [0.0, 1.4, 1.4, 9.1, 18.9, 31.0, 37.5, 44.9, 50.1, 60.7, 74.4, 82.4, 90.5, 94.9, 98.3], "energy_meV_per_formula_unit": [0.0, 18.9, 13.8, 23.8, 43.1, 54.0, 50.9, 41.7, 34.8, 46.9, 59.2, 53.9, 44.1, 43.9, 24.0], "largest_force_left_eV_per_A": 0.07}}, "top": {"r²SCAN+rVV10": {"a_b_c_A": [5.229, 5.074, 5.078], "angles_deg": [89.6, 90.2, 89.8], "volume_per_cation_site_A3": 33.68, "by_element": {"Gd": {"coordination": 7.4, "bond_A": 2.334, "bader_charge_e": 2.22}, "Hf": {"coordination": 6.3, "bond_A": 2.119, "bader_charge_e": 2.73}, "O": {"coordination": 3.2, "bond_A": 2.128, "bader_charge_e": -1.37}}, "mean_anion_shifts_from_fluorite_A": {"tetragonal_along_a": 0.282, "polar_along_c": -0.125, "antipolar_along_c": -0.096}, "mean_stress_in_the_plane_GPa": -0.4}, "gap_eV": {"r²SCAN+rVV10": 4.7, "HSE06": 5.84}}}, "with the layers changing roles": {"motion": "The spacer layers turn polar as the polar ones turn into spacers. Halfway is the Pbcn structure, or the tetragonal one where the antipolar shift vanishes.", "barrier_meV_per_formula_unit": {"r²SCAN+rVV10": 66.2, "r²SCAN": 65.1, "PBEsol": 60.9, "LDA": 58.9, "HSE06": 61.7}, "polarisation_uC_per_cm2": {"r²SCAN+rVV10": 49.3, "r²SCAN": 46.8, "PBEsol": 49.0, "LDA": 51.2}, "steepest_slope_as_a_field_there_and_back_MV_per_cm": {"r²SCAN+rVV10": [14.7, 10.2], "r²SCAN": [14.3, 10.5], "PBEsol": [13.9, 10.0], "LDA": [13.8, 9.8]}, "reversed_state's_energy_meV_per_formula_unit": {"r²SCAN+rVV10": 18.6, "r²SCAN": 17.8, "PBEsol": 18.1, "LDA": 19.6}, "antipolar_shift_near_halfway_A": {"r²SCAN+rVV10": 0.04, "r²SCAN": 0.05, "PBEsol": 0.03, "LDA": 0.03}, "r²SCAN+rVV10": {"polarisation_normal_to_the_film_uC_per_cm2": 28.7, "anions'_mean_travel_against_the_cations_A": 0.54, "effective_charge_of_an_anion_over_that_travel_e": -1.94, "images": {"charge_switched_uC_per_cm2": [0.0, 5.8, 12.1, 18.5, 24.3, 29.3, 37.2, 49.8, 64.3, 77.1, 85.8, 92.3, 98.6], "energy_meV_per_formula_unit": [0.0, 6.7, 24.1, 43.0, 55.0, 60.9, 63.6, 63.0, 66.2, 55.8, 38.6, 25.0, 18.6], "largest_force_left_eV_per_A": 0.06}}, "top": {"r²SCAN+rVV10": {"a_b_c_A": [5.207, 5.076, 5.067], "angles_deg": [89.7, 90.6, 90.1], "volume_per_cation_site_A3": 33.48, "by_element": {"Gd": {"coordination": 7.0, "bond_A": 2.303, "bader_charge_e": 2.2}, "Hf": {"coordination": 6.4, "bond_A": 2.126, "bader_charge_e": 2.73}, "O": {"coordination": 3.2, "bond_A": 2.133, "bader_charge_e": -1.37}}, "mean_anion_shifts_from_fluorite_A": {"tetragonal_along_a": 0.275, "polar_along_c": -0.071, "antipolar_along_c": 0.081}, "mean_stress_in_the_plane_GPa": -1.0}, "gap_eV": {"r²SCAN+rVV10": 4.21, "HSE06": 5.33}}}, "across the cation planes": {"motion": "The threefold oxygens go on through a plane of cations, by the Pbcm structure. That moves charge the opposite way to the other two routes.", "barrier_meV_per_formula_unit": {"r²SCAN+rVV10": 160.5, "r²SCAN": 171.5, "PBEsol": 160.6, "LDA": 159.4, "HSE06": 185.8}, "polarisation_uC_per_cm2": {"r²SCAN+rVV10": 66.9, "r²SCAN": 68.2, "PBEsol": 66.9, "LDA": 66.8}, "steepest_slope_as_a_field_there_and_back_MV_per_cm": {"r²SCAN+rVV10": [18.7, 18.1], "r²SCAN": [19.2, 18.9], "PBEsol": [18.8, 18.5], "LDA": [19.5, 18.9]}, "reversed_state's_energy_meV_per_formula_unit": {"r²SCAN+rVV10": 3.8, "r²SCAN": 4.0, "PBEsol": 3.4, "LDA": 3.3}, "r²SCAN+rVV10": {"polarisation_normal_to_the_film_uC_per_cm2": 38.9, "anions'_mean_travel_against_the_cations_A": 0.7, "effective_charge_of_an_anion_over_that_travel_e": -2.04, "images": {"charge_switched_uC_per_cm2": [0.0, 6.6, 15.5, 28.3, 45.1, 64.6, 85.2, 102.8, 116.8, 127.0, 133.9], "energy_meV_per_formula_unit": [0.0, 9.1, 42.0, 88.2, 138.1, 160.3, 141.5, 97.1, 46.2, 13.0, 3.8], "largest_force_left_eV_per_A": 0.06}}, "top": {"r²SCAN+rVV10": {"a_b_c_A": [5.289, 4.985, 5.015], "angles_deg": [91.3, 90.2, 90.1], "volume_per_cation_site_A3": 33.05, "by_element": {"Gd": {"coordination": 6.5, "bond_A": 2.32, "bader_charge_e": 2.2}, "Hf": {"coordination": 6.1, "bond_A": 2.115, "bader_charge_e": 2.71}, "O": {"coordination": 3.1, "bond_A": 2.11, "bader_charge_e": -1.36}}, "mean_anion_shifts_from_fluorite_A": {"tetragonal_along_a": 0.353, "polar_along_c": 0.605, "antipolar_along_c": 0.604}, "mean_stress_in_the_plane_GPa": 1.3}, "gap_eV": {"r²SCAN+rVV10": 3.86}}}}, "easiest_uniform_route": {"r²SCAN+rVV10": "by the tetragonal structure", "r²SCAN": "by the tetragonal structure", "PBEsol": "by the tetragonal structure", "LDA": "by the tetragonal structure", "HSE06": "by the tetragonal structure"}, "lowest_free_path_found": {"search": "PET-MAD relaxed 14 paths, towards 3 reversed states. The one that was kept, by its r²SCAN+rVV10 top, began as the route by the tetragonal structure, taken as a moving front. It has 5 high summits in PET-MAD, of which r²SCAN+rVV10 refined 1.", "barrier_meV_per_formula_unit": {"r²SCAN+rVV10": 48.3, "r²SCAN": 47.0, "PBEsol": 44.4, "LDA": 42.8, "HSE06": 44.3}, "r²SCAN+rVV10": {"barrier_eV_per_cell": 1.55, "barrier_over_the_lowest_uniform_one": 0.81, "rows_of_oxygen_at_the_top": {"under a fifth of the way": 0, "on their way": 5, "over four fifths of the way": 3}}, "top": {"r²SCAN+rVV10": {"a_b_c_A": [5.223, 5.061, 5.076], "angles_deg": [89.7, 90.3, 90.0], "volume_per_cation_site_A3": 33.54, "by_element": {"Gd": {"coordination": 7.6, "bond_A": 2.344, "bader_charge_e": 2.22}, "Hf": {"coordination": 6.4, "bond_A": 2.123, "bader_charge_e": 2.73}, "O": {"coordination": 3.3, "bond_A": 2.132, "bader_charge_e": -1.37}}, "mean_anion_shifts_from_fluorite_A": {"tetragonal_along_a": 0.271, "polar_along_c": -0.108, "antipolar_along_c": -0.089}, "mean_stress_in_the_plane_GPa": -0.8}, "gap_eV": {"r²SCAN+rVV10": 4.76, "HSE06": 5.91}}}, "changes": {"from": "HfO2 with Gd on 6.25% of the cation sites and compensating vacancies on 1.56% of the O sites, stress-free", "the barrier to uniform reversal by the tetragonal structure, in meV per formula unit": {"r²SCAN+rVV10": -10.6, "r²SCAN": -10.6, "PBEsol": -9.1, "LDA": -7.3, "HSE06": -10.3, "methods_agree_on_the_sign": "yes"}, "the barrier to uniform reversal with the layers changing roles, in meV per formula unit": "Not compared, as the two cases' bands pass by different structures halfway.", "the barrier to uniform reversal across the cation planes, in meV per formula unit": {"r²SCAN+rVV10": 0.6, "r²SCAN": 0.0, "PBEsol": 0.1, "LDA": 1.3, "HSE06": -2.0, "methods_agree_on_the_sign": "too close to tell"}, "the barrier on the lowest free path found, in meV per formula unit": {"r²SCAN+rVV10": -1.0, "methods_agree_on_the_sign": "too close to tell", "note": "The two paths lead to different reversed states, by different routes, which the methods can rank differently."}, "the polarisation that reverses by the tetragonal structure, in μC/cm²": {"r²SCAN+rVV10": 0.0, "r²SCAN": 0.0, "PBEsol": 0.0, "LDA": 0.0, "methods_agree_on_the_sign": "too close to tell"}, "the polarisation that reverses across the cation planes, in μC/cm²": {"r²SCAN+rVV10": 0.0, "r²SCAN": 0.0, "PBEsol": 0.0, "LDA": 0.1, "methods_agree_on_the_sign": "too close to tell"}}, "r²SCAN+rVV10_structure_at_the_top_by_the_tetragonal_structure": {"cell_A": [[10.457, 0.076, 0.003], [-0.045, 10.149, 0.003], [-0.045, 0.076, 10.155]], "fractional_positions": {"Gd": "0.9955 0.0112 0.0237; 0.2577 0.4903 0.2683", "Hf": "0.9891 0.0036 0.5282; 0.0143 0.2451 0.2738; 0.0032 0.2600 0.7732; 0.9935 0.5129 0.0236; 0.9887 0.5018 0.5248; 0.0106 0.7433 0.2780; 0.0028 0.7500 0.7741; 0.2434 0.9894 0.2769; 0.2602 0.0120 0.7787; 0.2401 0.2547 0.0140; 0.2507 0.2481 0.5285; 0.2603 0.5118 0.7816; 0.2419 0.7574 0.0228; 0.2396 0.7376 0.5286; 0.5089 0.9849 0.0100; 0.4831 0.9972 0.5222; 0.5104 0.2536 0.2881; 0.5076 0.2548 0.7790; 0.5122 0.5098 0.0178; 0.4939 0.5088 0.5293; 0.5065 0.7380 0.2807; 0.5034 0.7508 0.7683; 0.7561 0.0047 0.2840; 0.7613 0.0151 0.7812; 0.7331 0.2459 0.0395; 0.7414 0.2421 0.5338; 0.7600 0.4972 0.2722; 0.7584 0.5085 0.7745; 0.7451 0.7526 0.0292; 0.7479 0.7505 0.5231", "O": "0.1592 0.1246 0.1450; 0.0926 0.0888 0.3794; 0.1523 0.0992 0.6298; 0.1178 0.1321 0.8808; 0.0938 0.3657 0.1251; 0.1610 0.3324 0.3786; 0.0861 0.3472 0.6161; 0.1574 0.3740 0.8760; 0.1441 0.6214 0.1313; 0.1014 0.6054 0.3947; 0.1456 0.5998 0.6415; 0.1079 0.6255 0.8900; 0.1031 0.8629 0.1431; 0.1661 0.8415 0.3774; 0.0774 0.8437 0.6159; 0.1574 0.8693 0.8763; 0.3614 0.3116 0.1561; 0.3524 0.1248 0.3875; 0.3988 0.1290 0.6565; 0.3636 0.1257 0.9196; 0.4140 0.3747 0.4059; 0.3407 0.3819 0.6453; 0.4063 0.3862 0.8953; 0.4048 0.6229 0.1446; 0.3640 0.6332 0.4070; 0.3942 0.6295 0.6544; 0.3592 0.6368 0.9016; 0.3437 0.9122 0.1166; 0.4101 0.8856 0.3724; 0.3319 0.8836 0.6278; 0.4071 0.8867 0.8701; 0.6170 0.1103 0.1599; 0.6046 0.1125 0.4141; 0.6450 0.1266 0.6639; 0.6087 0.1296 0.9085; 0.5971 0.3681 0.1428; 0.6677 0.3503 0.3797; 0.5916 0.3686 0.6392; 0.6593 0.3756 0.8925; 0.6554 0.6108 0.1368; 0.6064 0.6000 0.3866; 0.6456 0.6206 0.6388; 0.6081 0.6260 0.8871; 0.5842 0.8463 0.1313; 0.6572 0.8547 0.3801; 0.5859 0.8657 0.6321; 0.6513 0.8810 0.8947; 0.8742 0.1441 0.1622; 0.8520 0.1268 0.4118; 0.8981 0.1325 0.6561; 0.8528 0.1522 0.8997; 0.8416 0.3975 0.1136; 0.9161 0.3882 0.3693; 0.8381 0.3889 0.6266; 0.9176 0.4086 0.8640; 0.8977 0.6391 0.1485; 0.8528 0.6274 0.4002; 0.8942 0.6337 0.6490; 0.8537 0.6399 0.8989; 0.8297 0.8951 0.1295; 0.9090 0.8833 0.3756; 0.8285 0.8995 0.6199; 0.9021 0.8902 0.8639"}}, "run_times": ["tighter r²SCAN+rVV10 relaxations of the phases in our DFT code, 6 runs (95 atoms): 65 to 100 s each on 8 vCPUs (AMD EPYC, AMD EPYC 9755).", "one route's r²SCAN+rVV10 relaxations and elastic bands in our DFT code, with starts and steps from PET-MAD, 4 runs (95 atoms): 1,148 to 2,288 s each on 8 vCPUs (AMD EPYC 9755).", "a search for paths with PET-MAD, and its r²SCAN+rVV10 saddles in our DFT code, 2 runs (95 atoms): 1,692 to 2,646 s each on 16 vCPUs (Intel Xeon 6975P-C).", "r²SCAN+rVV10 single points in our DFT code, with a search for lower electronic states and Bader charges (95 atoms): 2,781 s on 8 vCPUs (AMD EPYC 9755).", "the phases, bands and saddle relaxed again in r²SCAN, in our DFT code, with steps from PET-MAD (95 atoms): 3,097 s on 8 vCPUs (AMD EPYC 9755).", "tighter r²SCAN relaxations of the phases in our DFT code (95 atoms): 318 s on 8 vCPUs (AMD EPYC 9755).", "r²SCAN single points in our DFT code, with a search for lower electronic states (95 atoms): 1,049 s on 8 vCPUs (AMD EPYC 9755).", "the phases, bands and saddle relaxed again in PBEsol, in our DFT code, with steps from PET-MAD (95 atoms): 2,251 s on 8 vCPUs (AMD EPYC 9755).", "tighter PBEsol relaxations of the phases in our DFT code (95 atoms): 279 s on 8 vCPUs (AMD EPYC 9755).", "PBEsol single points in our DFT code, with a search for lower electronic states (95 atoms): 645 s on 8 vCPUs (AMD EPYC 9755).", "the phases, bands and saddle relaxed again in LDA, in our DFT code, with steps from PET-MAD (95 atoms): 1,882 s on 8 vCPUs (AMD EPYC 9755).", "tighter LDA relaxations of the phases in our DFT code (95 atoms): 280 s on 8 vCPUs (Intel Xeon 6975P-C).", "LDA single points in our DFT code, with a search for lower electronic states (95 atoms): 596 s on 8 vCPUs (AMD EPYC 9755).", "HSE06 single points in our DFT code, with a search for lower electronic states (95 atoms): 82 s on one H100.", "r²SCAN+rVV10 single points in our DFT code, with a search for lower electronic states and Berry phases (95 atoms): 2,763 s on 8 vCPUs (AMD EPYC 9755).", "r²SCAN single points in our DFT code, with a search for lower electronic states and Berry phases (95 atoms): 3,229 s on 8 vCPUs (Intel Xeon 6975P-C).", "PBEsol single points in our DFT code, with a search for lower electronic states and Berry phases (95 atoms): 1,727 s on 8 vCPUs (AMD EPYC 9755).", "LDA single points in our DFT code, with a search for lower electronic states and Berry phases (95 atoms): 1,920 s on 8 vCPUs (AMD EPYC 9755)."]}